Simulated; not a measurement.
{"formula": "Ga3PSe3", "space_group": "Pmn2_1", "property": "electric field gradients and quadrupole couplings", "method": {"name": "r²SCAN", "program": "dft", "known_error": "In our tests on 74 crystals, 83 quadrupole couplings of various elements lay typically 10% from the measured ones, and within 25% four times in five, though small ones can be far off."}, "notes": ["The gradients are for atoms at rest. Vzz is the tensor's principal value of largest size. A coupling is the size of eQVzz/h, for the isotope's tabulated quadrupole moment Q (Stone, IAEA, INDC(NDS)-0833, 2021). A site's number counts its element's sites in the structure's order.", "The remaining notes are on the crystal's structure and ground state.", "The gap in r²SCAN is typically 20 to 30% too narrow, by our tests."], "caution": "Some of these results are doubtful; see the notes after them.", "values": {"sites": {"Ga1": {"Vzz_1e21_V_per_m2": 3.58, "asymmetry": 0.27, "Vzz_axis": "towards a neighbouring Se", "isotope": "69Ga", "quadrupole_coupling_size_MHz": 14.8, "highest_NQR_line_MHz": 7.49}, "Ga2": {"Vzz_1e21_V_per_m2": -5.18, "asymmetry": 0.05, "Vzz_axis": "towards a neighbouring Se", "isotope": "69Ga", "quadrupole_coupling_size_MHz": 21.4, "highest_NQR_line_MHz": 10.7}, "Ga3": {"Vzz_1e21_V_per_m2": -5.17, "asymmetry": 0.59, "Vzz_axis": "at 24° to its shortest bond (to Se)", "isotope": "69Ga", "quadrupole_coupling_size_MHz": 21.4, "highest_NQR_line_MHz": 11.3}, "P": {"Vzz_1e21_V_per_m2": 0.29, "asymmetry": 0.9}, "Se1": {"Vzz_1e21_V_per_m2": -18.4, "asymmetry": 0.11}, "Se2": {"Vzz_1e21_V_per_m2": -19.1, "asymmetry": 0.08}, "Se3": {"Vzz_1e21_V_per_m2": -35.9, "asymmetry": 0.48}}}, "structure": {"cell": {"a": 3.86, "b": 15.504, "c": 5.553}, "sites": [["Ga", "2a", 0, 0.0587, 0], ["Ga", "2a", 0, 0.5683, 0.0077], ["Ga", "2a", 0, 0.8108, 0.0114], ["P", "2a", 0, 0.9368, 0.2537], ["Se", "2a", 0, 0.1916, 0.2349], ["Se", "2a", 0, 0.4329, 0.2329], ["Se", "2a", 0, 0.6889, 0.2604]], "relaxed_in": "r²SCAN", "starting_structure": "a calculated one, made by putting other elements into a structure from the Materials Project or the Crystallography Open Database and relaxing it with the learned potential PET-OMat"}, "ground_state": {"method": "r²SCAN", "program": "dft", "energy_above_hull_meV_per_atom": 6, "magnetic_order": "none"}, "notes_on_the_results": {"notes": ["By Löwdin's projections, Ga1's p orbital along the axis of Vzz holds 0.57 electrons, and the two across it 0.62 each on average; Ga2's p orbital along the axis of Vzz holds 0.60 electrons, and the two across it 0.56 each on average; Ga3's p orbital along the axis of Vzz holds 0.61 electrons, and the two across it 0.57 each on average. These counts move charge from anions to cations, so they compare only between sites with like neighbours, and to about 0.03 electron. In our tests an imbalance of under 0.2 electron followed the gradient poorly.", "Where the asymmetry is near 1, Vzz's sign and axis say little."]}, "run_times": {"this_property": ["r²SCAN single point with electric field gradients (14 atoms, 120 k-points): 36 s on 4 vCPUs (AMD EPYC).", "r²SCAN single point (14 atoms, 120 k-points): 51 s on 4 vCPUs (AMD EPYC).", "Together these used 5.8 vCPU-minutes."]}}